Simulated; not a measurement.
{"formula": "LaF3", "space_group": "P6_3/mmc", "property": "Bader charges", "method": {"name": "r²SCAN, with Bader's analysis of the density", "program": "our DFT code", "known_error": "In our tests on over 100 crystals, our DFT code's and VASP's mean charges of an element differed by 0.01 e in the median, and by about 0.3 e at most, in perchlorates, where our DFT code's match a calculation with all the electrons."}, "notes": ["A Bader charge is not an oxidation state: in a salt it's usually smaller, and in an alloy it also counts how the atoms share the space.", "Our own script averages the atoms' charges, and gives any maximum of the density on a bond between two like atoms of a non-metal or metalloid to those atoms.", "The remaining notes are on the crystal's structure and ground state.", "A real form can lie above another if it is made at high pressure or temperature. DFT can also misrank two forms, as r²SCAN puts rutile above anatase, and hcp Co above bcc.", "The gap of a halide in r²SCAN is typically 25 to 35% too narrow, by our tests."], "caution": "The crystal's structure or ground state is in some doubt; see the notes after the results.", "values": {"mean_charges_e": {"La": 2.41, "F": -0.8}, "mean_basin_volumes_Å3": {"La": 16.9, "F": 12.7}}, "structure": {"cell": {"a": 4.159, "c": 7.341}, "sites": [["La", "2c", "1/3", "2/3", 0.25], ["F", "2b", 0, 0, 0.25], ["F", "4f", "1/3", "2/3", 0.58]], "relaxed_in": "r²SCAN", "starting_structure": "a calculated one from the Materials Project"}, "ground_state": {"method": "r²SCAN", "program": "our DFT code", "energy_above_hull_meV_per_atom": 19, "magnetic_order": "none"}, "notes_on_the_results": {"notes": ["The remaining notes are on the crystal's structure and ground state.", "The crystal lies 19 meV per atom above another structure of this formula, a measured one (COD 9017319) in space group P-3c1."]}, "run_times": {"this_property": ["Our DFT code, r²SCAN single point with Bader charges (8 atoms, 405 k-points): 5 s on 4 vCPUs (AMD EPYC)."]}}